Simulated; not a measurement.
{"material": "TaB₂ on c-BN(110)", "family": "contacts to nitride semiconductors", "design": {"semiconductor": "c-BN", "face": "(110)", "contact": "TaB2"}, "name": "TaB₂ on c-BN(110)", "semiconductor": "c-BN", "semiconductor_face": "(110)", "contact": "TaB2", "contact_structure": "AlB₂ type", "contact_space_group": "P6/mmm", "spin": "none, so any magnetic order is left out", "terminating_element": null, "segregated_element": null, "method": "Periodic cells of alternating semiconductor and contact, each with two interfaces and its own orientation of the contact, which takes the strain. The learned potential PET-MAD chose each cell's endings and arrangement. Our DFT code then relaxed all but the semiconductor's middle in r²SCAN (PAW, 480 eV). A barrier joins r²SCAN's Fermi level to the bulk's HSE06 band edges through the electrostatic potential in that middle, with spin–orbit coupling in the valence edge. It and the interface energy are means of the cell's two interfaces. The interface energy is against the bulk semiconductor and the strained contact, whose strain energy is the learned potential's, at the chemical potentials given, which are in the middle of any range that is left free, and against the pure element for any added atoms. That with no reservoir has each cell at the potentials that favour it least, of those that the two crystals allow. A relaxation has settled once its forces are under 0.12 eV/Å and the next step promises under 0.03 eV, or once they are under 0.35 eV/Å and two steps have gained under 0.03 eV.", "check_against_measurements": {"summary": "This method failed its comparison with measurements on such contacts. Against published electron barriers of 13 contacts on GaN and AlN, it was 1.16 eV off (root mean square), though studies of n-type and p-type layers differ by more than that among themselves. Within one study, the difference between two contacts was 1.00 eV off, which is worse than the 0.42 eV of predicting none. AlGaN₂, BN, most compounds and interface energies are unchecked. That comparison came before the search was made to favour stoichiometric faces, and a rerun of most of its cases was still worse than predicting none. The calculated gaps of GaN and AlN are 3.15 and 5.61 eV, against a measured 3.43 (Liu et al., MRS Proceedings) and 6.02 (Physical Review B 82, 075208, 2010). So these values are this method's, and aren't known to be a real contact's.", "properties": {}}, "notes": ["with one cell, the barrier is that of the arrangement found, and another search could give a different one", "every interface is clean and at 0 K; the search lets the outer 3 to 4 Å of each crystal mix, which for a reactive metal can take up most or all of the contact, as that may be only 11 Å thick", "the search is short and can miss the lowest arrangement, and the barriers have no image lowering or band bending", "the k-mesh is shifted to leave out the zone's centre, so states at a band's very edge aren't sampled; a negative barrier means that the Fermi level lies in the band, and its size is rough", "VASP supplied the band edges' small steps from the k-mesh to the true extrema, and the spin–orbit shift", "in choosing the cells, any more or less N than a stoichiometric face has was priced at whichever end of the semiconductor's range of chemical potentials favours it least"], "electron_barrier_eV": 3.15, "hole_barrier_eV": 2.63, "hse06_band_gap_eV": 5.78, "interface_energy_J_per_m2": 3.2, "interface_energy_with_no_reservoir_J_per_m2": 4.24, "values_are": "means over the cells", "cells_without_a_result": 0, "barrier_standard_error_eV": 0.27, "barrier_standard_error_is": "from the 0.27 eV by which such a contact's cells usually scatter", "chemical_potentials_against_the_elements_eV": {"B": -0.51, "N": -2.13, "Ta": -1.02}, "cells": [{"contact_face": "(0001)", "contact_strains_percent": [0.2, -4.5], "area_angstrom2": 55.4, "formula": "B152N96Ta35", "electron_barrier_eV": 3.15, "hole_barrier_eV": 2.63, "interface_energy_J_per_m2": 3.2, "k_mesh": [6, 4, 1], "largest_force_eV_per_angstrom": 0.217, "relaxation_settled": true, "thickest_mixed_layer_angstrom": 0.0, "contact_atoms": 91, "contact_atoms_over_3.6_angstrom_from_the_semiconductors": 77, "structure_from_the_learned_potential": {"lattice_angstrom": [[-5.11, 0.0, 0.0], [-2.555, -10.84, 0.0], [-1.283, 1.822, 36.411]], "species": ["B", "B", "B", "B", "B", "B", "B", "B", "B", "B", "B", "B", "B", "B", "Ta", "Ta", "Ta", "Ta", "Ta", "Ta", "Ta", "N", "N", "B", "B", "B", "B", "N", "N", "N", "B", "B", "N", "B", "B", "N", "N", "B", "N", "N", "N", "N", "B", "B", "B", "N", "B", "N", "B", "N", "N", "N", "B", "B", "N", "B", "B", "B", "B", "B", "N", "N", "N", "B", "B", "N", "B", "N", "N", "B", "B", "N", "N", "B", "B", "N", "B", "B", "N", "N", "N", "N", "N", "N", "N", "N", "N", "B", "B", "B", "B", "B", "B", "N", "N", "N", "N", "N", "N", "B", "B", "B", "B", "B", "B", "N", "N", "N", "N", "N", "N", "B", "B", "B", "B", "B", "B", "N", "N", "N", "N", "N", "N", "B", "B", "B", "B", "B", "B", "N", "N", "N", "N", "N", "N", "B", "B", "B", "B", "B", "B", "N", "N", "N", "N", "N", "N", "B", "B", "B", "B", "B", "B", "N", "N", "N", "N", "B", "N", "B", "N", "B", "B", "B", "B", "N", "N", "N", "B", "N", "N", "B", "B", "N", "B", "B", "B", "B", "B", "N", "B", "B", "N", "N", "B", "N", "N", "B", "N", "B", "N", "N", "B", "B", "B", "N", "N", "B", "N", "N", "B", "N", "B", "B", "N", "N", "B", "N", "B", "B", "B", "N", "N", "Ta", "Ta", "Ta", "Ta", "Ta", "Ta", "Ta", "B", "B", "B", "B", "B", "B", "B", "B", "B", "B", "B", "B", "B", "B", "Ta", "Ta", "Ta", "Ta", "Ta", "Ta", "Ta", "B", "B", "B", "B", "B", "B", "B", "B", "B", "B", "B", "B", "B", "B", "Ta", "Ta", "Ta", "Ta", "Ta", "Ta", "Ta", "B", "B", "B", "B", "B", "B", "B", "B", "B", "B", "B", "B", "B", "B", "Ta", "Ta", "Ta", "Ta", "Ta", "Ta", "Ta"], "cartesian_positions_angstrom": [[-3.399, -9.319, -13.164], [-6.81, -9.319, -13.164], [-3.41, -6.238, -13.134], [-1.69, -6.238, -13.135], [-4.249, -7.763, -13.139], [-5.96, -7.763, -13.14], [-0.844, -1.583, -13.117], [-4.255, -1.583, -13.117], [-5.966, -10.87, -13.12], [-4.244, -10.869, -13.12], [-3.409, -3.145, -13.108], [-1.691, -3.145, -13.108], [-5.953, -4.694, -13.108], [-4.256, -4.694, -13.107], [-5.104, -9.263, -11.56], [-2.549, -7.809, -11.561], [-2.549, -4.747, -11.54], [-2.55, -1.578, -11.533], [-2.552, -10.85, -11.514], [-5.105, -3.138, -11.464], [-5.105, -6.217, -11.407], [-5.111, -4.541, -9.596], [-5.116, -8.144, -9.594], [-6.416, -8.986, -9.533], [-3.806, -8.976, -9.535], [-3.854, -1.78, -9.527], [-1.253, -1.782, -9.52], [-5.11, -0.891, -9.523], [-2.552, -0.993, -9.51], [-2.552, -8.12, -9.496], [-3.817, -5.378, -9.486], [-1.289, -5.38, -9.481], [-2.552, -4.564, -9.475], [-5.107, -10.852, -8.316], [-5.113, -7.231, -8.298], [-6.382, -9.958, -8.311], [-3.836, -9.953, -8.323], [-2.555, -10.836, -8.285], [-1.273, -2.748, -8.296], [-6.383, -6.345, -8.278], [-3.841, -6.35, -8.287], [-3.846, -2.742, -8.296], [-2.56, -3.608, -8.277], [-2.553, -7.217, -8.274], [-5.112, -3.617, -8.271], [-5.112, -8.139, -7.028], [-6.384, -9.037, -7.014], [-2.551, -0.908, -7.021], [-3.831, -9.035, -7.02], [-5.116, -4.526, -7.014], [-2.551, -8.132, -7.012], [-5.111, -0.908, -7.012], [-1.277, -1.816, -7.007], [-1.28, -5.422, -6.995], [-2.558, -4.522, -7.004], [-3.828, -1.806, -7.009], [-3.837, -5.426, -6.996], [-5.109, -7.234, -5.741], [-2.555, -7.241, -5.732], [-5.11, -10.846, -5.742], [-3.832, -9.947, -5.751], [-6.385, -9.944, -5.746], [-3.832, -6.338, -5.736], [-5.105, -3.614, -5.734], [-2.559, -3.619, -5.732], [-6.39, -6.337, -5.741], [-2.55, -10.843, -5.744], [-1.277, -2.722, -5.734], [-3.834, -2.712, -5.74], [-3.836, -5.427, -4.462], [-3.834, -9.043, -4.467], [-5.107, -8.137, -4.472], [-2.56, -8.141, -4.466], [-1.279, -5.424, -4.465], [-6.385, -9.035, -4.467], [-2.559, -0.91, -4.471], [-3.836, -1.808, -4.462], [-1.275, -1.804, -4.462], [-2.559, -4.527, -4.464], [-5.113, -4.524, -4.47], [-5.109, -0.902, -4.474], [-1.278, -2.71, -3.194], [-3.832, -9.936, -3.194], [-3.832, -2.71, -3.194], [-6.387, -9.936, -3.194], [-6.387, -6.323, -3.194], [-3.832, -6.323, -3.194], [0.0, 0.0, -3.194], [-2.555, -7.227, -3.194], [-2.555, 0.0, -3.194], [-5.11, -7.227, -3.194], [-5.11, -3.613, -3.194], [-2.555, -3.613, -3.194], [-5.11, -0.903, -1.916], [-2.555, -8.13, -1.916], [-2.555, -0.903, -1.916], [-5.11, -8.13, -1.916], [-5.11, -4.517, -1.916], [-2.555, -4.517, -1.916], [-6.387, -9.033, -1.916], [-1.278, -5.42, -1.916], [-3.832, -9.033, -1.916], [-3.832, -5.42, -1.916], [-3.832, -1.807, -1.916], [-1.278, -1.807, -1.916], [-6.387, -9.936, -0.639], [-6.387, -6.323, -0.639], [-3.832, -9.936, -0.639], [-3.832, -6.323, -0.639], [-3.832, -2.71, -0.639], [-1.278, -2.71, -0.639], [-5.11, -7.227, -0.639], [-5.11, -3.613, -0.639], [-2.555, -7.227, -0.639], [-2.555, -3.613, -0.639], [-2.555, 0.0, -0.639], [0.0, 0.0, -0.639], [-5.11, -8.13, 0.639], [-5.11, -4.517, 0.639], [-2.555, -8.13, 0.639], [-2.555, -4.517, 0.639], [-2.555, -0.903, 0.639], [-5.11, -0.903, 0.639], [-3.832, -5.42, 0.639], [-3.832, -1.807, 0.639], [-1.278, -5.42, 0.639], [-1.278, -1.807, 0.639], [-3.832, -9.033, 0.639], [-6.387, -9.033, 0.639], [-3.832, -6.323, 1.916], [-3.832, -2.71, 1.916], [-6.387, -6.323, 1.916], [-1.278, -2.71, 1.916], [-3.832, -9.936, 1.916], [-6.387, -9.936, 1.916], [-2.555, -3.613, 1.916], [-2.555, 0.0, 1.916], [-5.11, -3.613, 1.916], [0.0, 0.0, 1.916], [-2.555, -7.227, 1.916], [-5.11, -7.227, 1.916], [-2.555, -4.517, 3.194], [-2.555, -0.903, 3.194], [-5.11, -4.517, 3.194], [-5.11, -0.903, 3.194], [-2.555, -8.13, 3.194], [-5.11, -8.13, 3.194], [-1.278, -1.807, 3.194], [-3.832, -9.033, 3.194], [-3.832, -1.807, 3.194], [-6.387, -9.033, 3.194], [-1.278, -5.42, 3.194], [-3.832, -5.42, 3.194], [-3.835, -2.712, 4.47], [-3.837, -6.328, 4.469], [-3.835, -9.935, 4.47], [-1.28, -2.714, 4.472], [-5.108, -10.838, 4.466], [-6.39, -9.938, 4.475], [-2.556, -3.616, 4.463], [-6.391, -6.324, 4.474], [-5.115, -7.227, 4.466], [-5.111, -3.616, 4.465], [-2.556, -7.226, 4.469], [-2.558, -10.838, 4.465], [-2.554, -4.522, 5.741], [-2.553, -0.904, 5.745], [-5.106, -0.907, 5.74], [-3.828, -1.804, 5.735], [-5.11, -4.524, 5.741], [-2.552, -8.132, 5.75], [-1.274, -1.802, 5.736], [-3.83, -5.428, 5.738], [-5.112, -8.134, 5.748], [-6.387, -9.037, 5.75], [-3.83, -9.032, 5.738], [-1.277, -5.423, 5.742], [-2.551, -3.609, 6.996], [-5.108, -3.61, 6.999], [-3.83, -2.708, 7.003], [-2.554, -10.842, 7.01], [-5.108, -10.835, 7.011], [-3.836, -6.327, 7.013], [-3.831, -9.93, 7.013], [-2.552, -7.223, 7.018], [-6.389, -9.939, 7.026], [-1.276, -2.711, 7.018], [-5.114, -7.224, 7.015], [-6.388, -6.325, 7.027], [-3.836, -5.406, 8.271], [-2.553, -4.531, 8.284], [-5.118, -4.528, 8.291], [-3.832, -9.02, 8.285], [-3.832, -1.797, 8.282], [-1.276, -1.804, 8.278], [-2.546, -0.933, 8.296], [-5.118, -0.933, 8.302], [-1.278, -5.419, 8.302], [-5.114, -8.14, 8.315], [-2.553, -8.14, 8.32], [-6.387, -9.038, 8.32], [-3.83, -2.753, 9.481], [-2.566, -3.568, 9.49], [-5.097, -3.566, 9.495], [-3.829, -6.306, 9.498], [-6.386, -10.013, 9.519], [-5.085, -10.806, 9.525], [-3.83, -9.91, 9.525], [-2.576, -10.808, 9.531], [-5.084, -7.167, 9.537], [-2.575, -7.166, 9.539], [-6.385, -6.323, 9.607], [-1.278, -2.726, 9.609], [-1.275, -4.395, 11.414], [-1.276, -1.32, 11.468], [-3.831, -9.031, 11.514], [-6.387, -10.601, 11.541], [-3.832, -2.928, 11.552], [-3.832, -5.984, 11.563], [-6.385, -7.442, 11.566], [-5.54, -2.874, 13.118], [-2.125, -2.874, 13.118], [-2.973, -1.326, 13.117], [-4.692, -1.326, 13.118], [-5.526, -9.05, 13.126], [-2.138, -9.05, 13.126], [-2.983, -10.603, 13.124], [-4.681, -10.604, 13.125], [-2.133, -5.942, 13.146], [-5.532, -5.942, 13.147], [-2.972, -4.418, 13.145], [-4.693, -4.418, 13.146], [-2.983, -7.498, 13.169], [-4.681, -7.498, 13.17], [-3.832, -2.867, 14.807], [-1.277, -1.318, 14.796], [-6.387, -10.609, 14.792], [-3.832, -5.953, 14.834], [-1.277, -4.405, 14.842], [-3.832, -9.063, 14.81], [-6.387, -7.504, 14.809], [-2.978, -1.31, 16.506], [-2.976, -10.607, 16.507], [-5.533, -9.06, 16.509], [-2.979, -4.405, 16.522], [-5.53, -2.855, 16.514], [-2.977, -7.511, 16.515], [-5.532, -5.961, 16.52], [-4.687, -1.31, 16.506], [-4.689, -10.606, 16.507], [-2.132, -9.06, 16.509], [-4.686, -4.405, 16.523], [-2.135, -2.854, 16.514], [-4.688, -7.511, 16.516], [-2.133, -5.961, 16.521], [-3.832, -2.854, 18.209], [-1.277, -1.31, 18.209], [-6.387, -10.607, 18.209], [-3.832, -5.96, 18.209], [-1.278, -4.406, 18.209], [-3.832, -9.061, 18.208], [-6.388, -7.512, 18.209], [-2.978, -1.31, 19.914], [-2.976, -10.607, 19.912], [-5.533, -9.06, 19.91], [-2.979, -4.405, 19.898], [-5.53, -2.854, 19.906], [-2.978, -7.511, 19.904], [-5.532, -5.96, 19.899], [-4.687, -1.31, 19.914], [-4.689, -10.606, 19.913], [-2.132, -9.06, 19.91], [-4.686, -4.405, 19.898], [-2.135, -2.854, 19.906], [-4.688, -7.511, 19.904], [-2.134, -5.96, 19.899], [-3.832, -2.866, 21.616], [-1.277, -1.318, 21.628], [-6.387, -10.608, 21.629], [-3.833, -5.952, 21.588], [-1.277, -4.404, 21.583], [-3.832, -9.062, 21.612], [-6.387, -7.503, 21.61]]}, "structure_relaxed_in_r2scan": {"lattice_angstrom": [[-5.11, 0.0, 0.0], [-2.555, -10.84, 0.0], [-1.277, 1.803, 36.458]], "species": ["B", "B", "B", "B", "B", "B", "B", "B", "B", "B", "B", "B", "B", "B", "Ta", "Ta", "Ta", "Ta", "Ta", "Ta", "Ta", "N", "N", "B", "B", "B", "B", "N", "N", "N", "B", "B", "N", "B", "B", "N", "N", "B", "N", "N", "N", "N", "B", "B", "B", "N", "B", "N", "B", "N", "N", "N", "B", "B", "N", "B", "B", "B", "B", "B", "N", "N", "N", "B", "B", "N", "B", "N", "N", "B", "B", "N", "N", "B", "B", "N", "B", "B", "N", "N", "N", "N", "N", "N", "N", "N", "N", "B", "B", "B", "B", "B", "B", "N", "N", "N", "N", "N", "N", "B", "B", "B", "B", "B", "B", "N", "N", "N", "N", "N", "N", "B", "B", "B", "B", "B", "B", "N", "N", "N", "N", "N", "N", "B", "B", "B", "B", "B", "B", "N", "N", "N", "N", "N", "N", "B", "B", "B", "B", "B", "B", "N", "N", "N", "N", "N", "N", "B", "B", "B", "B", "B", "B", "N", "N", "N", "N", "B", "N", "B", "N", "B", "B", "B", "B", "N", "N", "N", "B", "N", "N", "B", "B", "N", "B", "B", "B", "B", "B", "N", "B", "B", "N", "N", "B", "N", "N", "B", "N", "B", "N", "N", "B", "B", "B", "N", "N", "B", "N", "N", "B", "N", "B", "B", "N", "N", "B", "N", "B", "B", "B", "N", "N", "Ta", "Ta", "Ta", "Ta", "Ta", "Ta", "Ta", "B", "B", "B", "B", "B", "B", "B", "B", "B", "B", "B", "B", "B", "B", "Ta", "Ta", "Ta", "Ta", "Ta", "Ta", "Ta", "B", "B", "B", "B", "B", "B", "B", "B", "B", "B", "B", "B", "B", "B", "Ta", "Ta", "Ta", "Ta", "Ta", "Ta", "Ta", "B", "B", "B", "B", "B", "B", "B", "B", "B", "B", "B", "B", "B", "B", "Ta", "Ta", "Ta", "Ta", "Ta", "Ta", "Ta"], "cartesian_positions_angstrom": [[-3.402, -9.275, -13.193], [-6.821, -9.277, -13.194], [-3.417, -6.197, -13.178], [-1.697, -6.198, -13.178], [-4.255, -7.725, -13.162], [-5.967, -7.727, -13.163], [-0.848, -1.542, -13.161], [-4.266, -1.541, -13.16], [-5.971, -10.832, -13.146], [-4.25, -10.832, -13.144], [-3.416, -3.109, -13.154], [-1.697, -3.11, -13.153], [-5.962, -4.657, -13.15], [-4.262, -4.656, -13.153], [-5.115, -9.215, -11.582], [-2.556, -7.751, -11.579], [-2.556, -4.69, -11.586], [-2.557, -1.548, -11.569], [-2.554, -10.826, -11.526], [-5.111, -3.128, -11.506], [-5.109, -6.162, -11.398], [-5.107, -4.547, -9.615], [-5.11, -8.134, -9.616], [-6.426, -8.966, -9.534], [-3.796, -8.966, -9.535], [-3.87, -1.754, -9.535], [-1.24, -1.757, -9.534], [-5.11, -0.857, -9.507], [-2.555, -0.988, -9.526], [-2.556, -8.108, -9.497], [-3.804, -5.361, -9.491], [-1.304, -5.354, -9.493], [-2.556, -4.544, -9.492], [-5.108, -10.834, -8.342], [-5.113, -7.219, -8.314], [-6.382, -9.935, -8.32], [-3.838, -9.93, -8.319], [-2.556, -10.814, -8.294], [-1.265, -2.731, -8.308], [-6.381, -6.326, -8.302], [-3.838, -6.335, -8.296], [-3.846, -2.724, -8.308], [-2.558, -3.589, -8.306], [-2.551, -7.205, -8.286], [-5.108, -3.608, -8.291], [-5.109, -8.124, -7.03], [-6.385, -9.026, -7.031], [-2.555, -0.897, -7.034], [-3.834, -9.026, -7.028], [-5.113, -4.519, -7.024], [-2.555, -8.123, -7.01], [-5.108, -0.896, -7.012], [-1.276, -1.798, -7.028], [-1.279, -5.416, -7.011], [-2.554, -4.514, -7.016], [-3.832, -1.799, -7.022], [-3.833, -5.413, -7.012], [-5.111, -7.218, -5.747], [-2.555, -7.228, -5.735], [-5.108, -10.837, -5.752], [-3.834, -9.93, -5.753], [-6.384, -9.932, -5.755], [-3.83, -6.32, -5.744], [-5.11, -3.606, -5.745], [-2.555, -3.606, -5.748], [-6.39, -6.319, -5.741], [-2.555, -10.833, -5.748], [-1.276, -2.704, -5.749], [-3.834, -2.705, -5.743], [-3.832, -5.416, -4.466], [-3.836, -9.034, -4.47], [-5.11, -8.127, -4.475], [-2.555, -8.134, -4.465], [-1.279, -5.416, -4.464], [-6.385, -9.034, -4.472], [-2.555, -0.902, -4.472], [-3.834, -1.801, -4.467], [-1.276, -1.802, -4.469], [-2.556, -4.511, -4.472], [-5.111, -4.514, -4.472], [-5.109, -0.896, -4.472], [-1.278, -2.71, -3.194], [-3.832, -9.936, -3.194], [-3.832, -2.71, -3.194], [-6.387, -9.936, -3.194], [-6.387, -6.323, -3.194], [-3.832, -6.323, -3.194], [0.0, 0.0, -3.194], [-2.555, -7.227, -3.194], [-2.555, 0.0, -3.194], [-5.11, -7.227, -3.194], [-5.11, -3.613, -3.194], [-2.555, -3.613, -3.194], [-5.11, -0.903, -1.916], [-2.555, -8.13, -1.916], [-2.555, -0.903, -1.916], [-5.11, -8.13, -1.916], [-5.11, -4.517, -1.916], [-2.555, -4.517, -1.916], [-6.387, -9.033, -1.916], [-1.278, -5.42, -1.916], [-3.832, -9.033, -1.916], [-3.832, -5.42, -1.916], [-3.832, -1.807, -1.916], [-1.278, -1.807, -1.916], [-6.387, -9.936, -0.639], [-6.387, -6.323, -0.639], [-3.832, -9.936, -0.639], [-3.832, -6.323, -0.639], [-3.832, -2.71, -0.639], [-1.278, -2.71, -0.639], [-5.11, -7.227, -0.639], [-5.11, -3.613, -0.639], [-2.555, -7.227, -0.639], [-2.555, -3.613, -0.639], [-2.555, 0.0, -0.639], [0.0, 0.0, -0.639], [-5.11, -8.13, 0.639], [-5.11, -4.517, 0.639], [-2.555, -8.13, 0.639], [-2.555, -4.517, 0.639], [-2.555, -0.903, 0.639], [-5.11, -0.903, 0.639], [-3.832, -5.42, 0.639], [-3.832, -1.807, 0.639], [-1.278, -5.42, 0.639], [-1.278, -1.807, 0.639], [-3.832, -9.033, 0.639], [-6.387, -9.033, 0.639], [-3.832, -6.323, 1.916], [-3.832, -2.71, 1.916], [-6.387, -6.323, 1.916], [-1.278, -2.71, 1.916], [-3.832, -9.936, 1.916], [-6.387, -9.936, 1.916], [-2.555, -3.613, 1.916], [-2.555, 0.0, 1.916], [-5.11, -3.613, 1.916], [0.0, 0.0, 1.916], [-2.555, -7.227, 1.916], [-5.11, -7.227, 1.916], [-2.555, -4.517, 3.194], [-2.555, -0.903, 3.194], [-5.11, -4.517, 3.194], [-5.11, -0.903, 3.194], [-2.555, -8.13, 3.194], [-5.11, -8.13, 3.194], [-1.278, -1.807, 3.194], [-3.832, -9.033, 3.194], [-3.832, -1.807, 3.194], [-6.387, -9.033, 3.194], [-1.278, -5.42, 3.194], [-3.832, -5.42, 3.194], [-3.832, -2.706, 4.47], [-3.834, -6.324, 4.469], [-3.833, -9.934, 4.468], [-1.279, -2.706, 4.473], [-5.11, -10.838, 4.469], [-6.388, -9.936, 4.472], [-2.556, -3.611, 4.466], [-6.388, -6.321, 4.474], [-5.112, -7.227, 4.47], [-5.11, -3.609, 4.465], [-2.555, -7.226, 4.469], [-2.556, -10.838, 4.469], [-2.555, -4.515, 5.743], [-2.555, -0.898, 5.749], [-5.109, -0.899, 5.749], [-3.832, -1.802, 5.746], [-5.109, -4.514, 5.741], [-2.553, -8.126, 5.749], [-1.277, -1.798, 5.744], [-3.832, -5.422, 5.741], [-5.111, -8.126, 5.752], [-6.387, -9.032, 5.752], [-3.832, -9.029, 5.743], [-1.277, -5.415, 5.747], [-2.556, -3.609, 7.011], [-5.108, -3.609, 7.01], [-3.832, -2.707, 7.015], [-2.556, -10.832, 7.026], [-5.107, -10.833, 7.028], [-3.832, -6.322, 7.013], [-3.832, -9.928, 7.01], [-2.551, -7.222, 7.026], [-6.386, -9.933, 7.034], [-1.277, -2.715, 7.02], [-5.114, -7.221, 7.028], [-6.388, -6.318, 7.033], [-3.832, -5.398, 8.286], [-2.55, -4.522, 8.3], [-5.116, -4.523, 8.297], [-3.833, -9.007, 8.292], [-3.832, -1.784, 8.306], [-1.277, -1.803, 8.288], [-2.541, -0.922, 8.31], [-5.123, -0.923, 8.307], [-1.279, -5.412, 8.315], [-5.116, -8.126, 8.319], [-2.55, -8.126, 8.318], [-6.388, -9.028, 8.341], [-3.833, -2.74, 9.492], [-2.582, -3.55, 9.492], [-5.082, -3.554, 9.492], [-3.832, -6.302, 9.495], [-6.388, -10.022, 9.525], [-5.071, -10.788, 9.534], [-3.83, -9.89, 9.505], [-2.592, -10.791, 9.534], [-5.073, -7.159, 9.534], [-2.593, -7.162, 9.535], [-6.388, -6.329, 9.616], [-1.276, -2.741, 9.614], [-1.277, -4.356, 11.398], [-1.278, -1.323, 11.504], [-3.831, -9.021, 11.525], [-6.389, -10.583, 11.568], [-3.833, -2.885, 11.586], [-3.834, -5.946, 11.578], [-6.392, -7.41, 11.581], [-5.539, -2.851, 13.152], [-2.129, -2.852, 13.15], [-2.974, -1.305, 13.152], [-4.693, -1.305, 13.153], [-5.527, -9.027, 13.143], [-2.138, -9.028, 13.145], [-2.988, -10.577, 13.158], [-4.68, -10.577, 13.159], [-2.134, -5.922, 13.162], [-5.532, -5.921, 13.16], [-2.974, -4.393, 13.177], [-4.694, -4.392, 13.178], [-2.988, -7.472, 13.193], [-4.679, -7.47, 13.192], [-3.833, -2.854, 14.878], [-1.28, -1.279, 14.856], [-6.388, -10.59, 14.846], [-3.833, -5.922, 14.907], [-1.279, -4.384, 14.898], [-3.834, -9.02, 14.875], [-6.39, -7.49, 14.861], [-2.981, -1.286, 16.533], [-2.982, -10.582, 16.538], [-5.537, -9.037, 16.537], [-2.983, -4.383, 16.551], [-5.535, -2.834, 16.538], [-2.982, -7.489, 16.547], [-5.537, -5.939, 16.542], [-4.687, -1.283, 16.535], [-4.686, -10.579, 16.537], [-2.131, -9.033, 16.538], [-4.684, -4.381, 16.551], [-2.131, -2.831, 16.535], [-4.685, -7.485, 16.545], [-2.131, -5.935, 16.543], [-3.83, -2.82, 18.228], [-1.28, -1.292, 18.228], [-6.39, -10.58, 18.228], [-3.836, -5.942, 18.228], [-1.278, -4.393, 18.228], [-3.833, -9.04, 18.228], [-6.388, -7.482, 18.229], [-2.981, -1.287, 19.924], [-2.982, -10.583, 19.919], [-5.537, -9.038, 19.92], [-2.983, -4.384, 19.906], [-5.535, -2.835, 19.919], [-2.982, -7.489, 19.91], [-5.537, -5.939, 19.915], [-4.687, -1.284, 19.922], [-4.686, -10.579, 19.92], [-2.131, -9.034, 19.919], [-4.684, -4.381, 19.906], [-2.131, -2.831, 19.922], [-4.685, -7.486, 19.912], [-2.131, -5.936, 19.914], [-3.833, -2.855, 21.579], [-1.279, -1.28, 21.6], [-6.388, -10.591, 21.611], [-3.833, -5.923, 21.549], [-1.279, -4.385, 21.559], [-3.834, -9.021, 21.582], [-6.39, -7.492, 21.595]]}}], "notes_on_the_results": {"notes": ["the search could add or remove atoms at the chemical potentials given, as if from a reservoir, and the interface energy includes what that gained; had the two crystals been their only source, with pure elements left over, the same cells would give 4.24 J/m², or less if those elements reacted in turn"]}, "run_times": ["structure search with the learned potential PET-MAD, 5 runs (182 to 283 atoms): 794 to 1,646 s each on 16 vCPUs (AMD EPYC, Intel Xeon).", "r²SCAN relaxation in our DFT code (283 atoms): 788 s on 16 vCPUs (AMD EPYC).", "r²SCAN single point in our DFT code (283 atoms): 1,440 s on 16 vCPUs (AMD EPYC)."]}